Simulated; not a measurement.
{"material": "amorphous Ta₅₀Ti₂₉Al₂₁ oxide", "nominal_atomic_percent": {"Al": 6.68, "O": 68.2, "Ta": 15.9, "Ti": 9.22}, "how_its_cells_were_made": "The learned potential PET-MAD-S 1.6 cooled 6 melts of about 98 atoms (starting temperature 3900 to 4400 K) at 85 to 97 K/ps, with its pressure corrected to DFT's, to 45% of their starting temperature, and then to 300 K in a few ps. VASP, in r²SCAN+rVV10 without spin, then relaxed each glass's atoms and volume at 0 K. Springs kept the hot anions from pairing. So fast a quench leaves more disorder than a real glass has, and the composition may really crystallise or unmix.", "cells": 6, "density": {"method": "The volume that VASP's r²SCAN+rVV10 gave after the learned potential's quench.", "known_error": "It was 4% from the measured density (root mean square) in 45 oxide glasses and dense films.", "g_per_cm3": 5.93}, "thermal_conductivity": {"method": "Calculated by the harmonic theory of Allen and Feldman, in r²SCAN+rVV10 without spin, by our plane-wave PAW DFT code. That relaxed each cell's atoms again at its volume, to 0.003 eV/Å, and found its force constants by perturbation theory, at 500 eV and Γ. They were interpolated to 4×4×4 wavevectors, with the long-ranged forces of the Born charges. A mode's diffusivity sums its couplings to the others by the heat flux, and we gave that sum's delta function a Gaussian's standard deviation of 1.2 to 1.3 meV, which is four spacings of the lower half of the modes. The modes have Bose–Einstein statistics, and the structure is frozen at every temperature. Anharmonicity, the long free paths of sound waves, any electrons' heat and a film's interfaces are left out.", "known_error": "It usually reads low, and it failed its check on films. For about 55 bulk oxide glasses at room temperature, it gave a median 0.8 of the measured value, and 0.65 to 1.1 for eight in ten. About a quarter of those were measured as diffusivities, which we multiplied by our own heat capacities. For 19 oxide and nitride films the median was 0.8 too, but that range was 0.5 to 1.6, and it predicted the changes between one laboratory's films no better than assuming none. In–Zn and In–Ga–Zn oxides read 0.45 to 0.75, and no oxide of Hf or Zr could be checked. Other temperatures are nearly unchecked, and the cold values can be much lower still, as Si₃N₄'s was at 100 K.", "numerical_tests": "In tests on three to fourteen oxide cells each, other k-points, a higher cutoff or HSE06 moved the value at 300 K by under 2%. Twice the atoms moved Al₂O₃'s by 2%, and SiO₂'s by −1 ± 8%. VASP's force constants, with our own sum, agreed within 3% in two cells.", "at_300_k_w_per_m_k": 0.769, "its_standard_error_over_the_cells": 0.02, "by_cell_at_300_k_w_per_m_k": {"1": 0.807, "2": 0.784, "3": 0.836, "4": 0.707, "5": 0.712, "6": 0.77}, "thermal_diffusivity_at_300_k_mm2_per_s": 0.333, "by_temperature_w_per_m_k": {"100 K": 0.363, "150 K": 0.511, "200 K": 0.623, "250 K": 0.707, "300 K": 0.769, "400 K": 0.852, "500 K": 0.901, "600 K": 0.932}}, "minimum_thermal_conductivity": {"method": "Cahill and Pohl's formula, for comparison, with the speeds of sound from Voigt's averages of VASP's r²SCAN+rVV10 elastic constants. For those a learned potential proposed how the ions follow a strain.", "known_error": "For about 75 oxides and nitrides, the value at 300 K was a median 1.0 times the measured one, and 0.7 to 1.6 for eight in ten. Such cells' Young's moduli average about a fifth under the measured ones, so the speeds are probably a tenth low.", "longitudinal_and_transverse_speeds_km_per_s": [4.7, 2.57], "at_300_k_w_per_m_k": 0.9, "at_high_temperature_w_per_m_k": 1.0}, "thermodynamics": {"method": "Our harmonic sums over the same r²SCAN+rVV10 modes of our DFT code, at constant volume.", "known_error": "They weren't checked against measurements. They leave out anharmonicity, expansion, the glass transition and the configurational entropy.", "heat_capacity_j_per_g_k": {"100 K": 0.153, "150 K": 0.235, "200 K": 0.3, "250 K": 0.351, "300 K": 0.389, "400 K": 0.441, "500 K": 0.472, "600 K": 0.491}, "vibrational_entropy_at_300_k_j_per_k_and_mole_of_atoms": 18.3, "zero_point_energy_mev_per_atom": 76.2}, "vibrations": {"method": "Our sums over the same harmonic r²SCAN+rVV10 modes and Allen–Feldman diffusivities of our DFT code, with the cells pooled. A participation ratio is 1 where all atoms share a mode's energy equally.", "known_error": "They weren't checked against measurements. In four cells of various glasses, VASP's wavenumbers agreed within about 5 cm⁻¹ (root mean square). So small a cell describes the lowest band poorly, and overstates a localised mode's participation ratio.", "columns": ["per cent of the modes", "their mean diffusivity in mm²/s", "per cent of the conductivity at 300 K", "their mean participation ratio at Γ", "per cent of the infrared intensity at Γ, by the Born charges of every cell"], "by_wavenumber_per_cm": {"0 to 100": [8.6, 0.537, 19.2, 0.2, 0.6], "100 to 200": [15.5, 0.362, 22.5, 0.36, 3.7], "200 to 300": [16.1, 0.341, 20.5, 0.43, 10.9], "300 to 400": [13.9, 0.3, 14.0, 0.4, 12.3], "400 to 500": [12.3, 0.245, 8.8, 0.32, 15.2], "500 to 600": [10.2, 0.231, 5.7, 0.26, 19.0], "600 to 700": [8.4, 0.245, 4.0, 0.24, 18.4], "700 to 800": [5.6, 0.288, 2.6, 0.24, 10.3], "800 to 900": [4.6, 0.321, 1.8, 0.2, 5.3], "900 to 1000": [4.1, 0.23, 0.9, 0.12, 3.5], "1000 to 1100": [0.7, 0.112, 0.1, 0.04, 0.8]}}, "dielectric_response": {"method": "Perturbation theory in r²SCAN+rVV10 by our DFT code, on a shifted 2×2×2 mesh, with the ions' part from the harmonic modes at Γ. One soft mode can dominate that part in a cell, so these are medians over every cell.", "known_error": "These weren't themselves checked against measurements. In 356 oxide cells both constants were a median 2% above those of a method in VASP, whose static constant erred by about 25% against measured oxides. That one was 1.6 to 1.8 times too high for five of nine films with much La or Zr, and only 0.4 to 0.6 of the four highest measured constants, those of Nb₂O₅, SrTa₂O₆, LaLuO₃ and a bismuth borate.", "electronic_dielectric_constant": 4.24, "static_dielectric_constant": 18.0, "mean_born_charges_e": {"Al": 3.29, "O": -2.36, "Ta": 5.95, "Ti": 4.87}}, "run_times": ["r²SCAN+rVV10 relaxation, perturbation theory with a field and Allen–Feldman sums in our DFT code, 6 runs (97 to 98 atoms): 406 to 496 s each on 16 vCPUs (AMD EPYC)."]}